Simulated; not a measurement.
{"formula": "Li2ErYSe4", "space_group": "P2/m", "property": "refractive index and optical absorption", "method": {"name": "r²SCAN by independent particles, moved to HSE06's gap, without excitons, local fields, phonons or spin–orbit coupling", "program": "our DFT code", "known_error": "We have no test with 4f electrons held in the core, and in our tests on 54 other crystals with direct gaps over 1.2 eV, it missed the refractive index measured below the gap by 3% on average."}, "notes": ["The 4f electrons of Er are held in the core, so every transition from or to them is missing, and the real crystal can absorb light below these onsets.", "The onsets share the error of HSE06's gap. In our tests on six semiconductors with 4f electrons in the core, HSE06's gap was narrower than the measured one, mostly an edge of absorption, by 0.35 eV on average and by up to 0.6.", "The remaining notes are on the crystal's structure and ground state.", "Er is calculated as trivalent, with its 4f electrons held in the core, so their moment and levels are left out. Its PAW file is pslibrary's, regenerated with an added f projector that was set by agreement with VASP.", "The gap in r²SCAN is usually too narrow, but the 4f levels that are left out, above all Pr's and Tb's, can really lie inside a wide gap, and make the real one narrower still."], "values": {"refractive_index_at_long_wavelengths": 2.46, "electronic_permittivity": 6.04, "refractive_index_at_589_nm": 2.62, "refractive_index_at_589_nm_by_polarisation": {"perpendicular to the bc plane": 2.53, "along b": 2.67, "along c": 2.67}, "birefringence_at_long_wavelengths": 0.103, "birefringence_at_589_nm": 0.142, "abbe_number": null, "onset_of_direct_absorption_at_1_per_μm_eV": 3.55, "onset_above_band_gap_eV": 1.15, "onset_of_direct_absorption_at_10_per_μm_eV": 3.61, "direct_absorption_at_589_nm_per_μm": 0, "efficiency_of_an_ideal_solar_cell_0.5_μm_thick_by_direct_absorption_percent": 0.8}, "structure": {"cell": {"a": 6.891, "b": 4.041, "c": 7, "beta": 109.79}, "sites": [["Li", "1a", 0, 0, 0], ["Li", "1f", 0, 0.5, 0.5], ["Er", "1e", 0.5, 0.5, 0], ["Y", "1g", 0.5, 0, 0.5], ["Se", "2m", 0.2501, 0, 0.7525], ["Se", "2n", 0.2488, 0.5, 0.2472]], "relaxed_in": "r²SCAN", "starting_structure": "a calculated one from the Alexandria database"}, "ground_state": {"method": "r²SCAN", "program": "our DFT code", "energy_above_hull_meV_per_atom": 0, "magnetic_order_without_4f_moments": "none"}, "notes_on_the_results": {"notes": ["Every transition is moved up by 0.40 eV, which makes the least direct gap 2.42 eV, as in HSE06. That is also its band gap, to within 0.02 eV.", "The transition across r²SCAN's least direct gap, at Γ, is forbidden or nearly so: its Kane energy 2|p|²/m is under 0.01 eV. The first transition at that point whose mean Kane energy is 1 eV or more lies 1.18 eV higher.", "Direct absorption that is under 1 per μm, but can still matter in a thick piece, begins at the least direct gap of 2.42 eV.", "The polarisations' onsets lie close together: their spread, from where one reaches 1 per μm to where all do, is 0.02 eV.", "Up to 9 eV, the mean ε₂, smoothed by 0.1 eV, has peaks of 13 at 4.0 eV and 10 at 6.3 eV.", "The mean index rises by 0.1470 from 656 to 486 nm, for an Abbe number of 11.1, which doesn't count, since the crystal absorbs at or near those wavelengths.", "Sunlight (AM1.5G) offers 7.5 mA/cm² above the band gap of 2.40 eV, of which a film 500 nm thick on a mirror, with no reflection at its front, absorbs 0.4. With only the radiative loss of a perfect absorber with that gap, a film's efficiency would be 0.8%."]}, "run_times": {"this_property": ["Our DFT code, HSE06 single point with band energies (8 atoms, 54 k-points, bands at 3 k-points): 76 s on 16 vCPUs (Intel Xeon).", "Our DFT code, r²SCAN single point with independent-particle optics (8 atoms, 96 k-points, 24-point k-mesh for the optics, 91 bands, k·p interpolation between the k-points): 99 s on 4 vCPUs (Intel Xeon).", "Our DFT code, r²SCAN single point with independent-particle optics (8 atoms, 96 k-points, 1 k-point for the optics, 25 empty bands): 26 s on 4 vCPUs (Intel Xeon).", "Together these used 29 vCPU-minutes."]}}